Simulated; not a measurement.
{"material": "amorphous Sn₆₀In₂₆Ga₁₄ oxide", "nominal_atomic_percent": {"Ga": 5.0, "In": 9.29, "O": 64.29, "Sn": 21.43}, "how_its_cells_were_made": "The learned potential PET-MAD-S 1.6 cooled 6 melts of about 98 atoms (starting temperature 3400 to 3700 K) at 76 to 81 K/ps, with its pressure corrected to DFT's, to 45% of their starting temperature, and then to 300 K in a few ps. VASP, in r²SCAN+rVV10 without spin, then relaxed each glass's atoms and volume at 0 K. Springs kept the hot anions from pairing. So fast a quench leaves more disorder than a real glass has, and the composition may really crystallise or unmix.", "cell": "Number 4 of 6. One cell's values scatter about the glass's.", "atoms_in_the_cell": {"Ga": 5, "In": 9, "O": 63, "Sn": 21}, "structure": {"method": "A learned potential's quench, last relaxed in r²SCAN+rVV10 by our DFT code.", "cubic_cell_side_angstrom": 10.757, "positions_angstrom": {"Ga": [[2.89, 5.9, 3.16], [1.74, 9.08, 9.43], [8.79, 0.03, 4.26], [0.93, 3.09, 5.59], [4.08, 0.07, 8.49]], "In": [[6.51, 5.05, 3.66], [0.91, 0.75, 3.22], [8.21, 7.75, 3.91], [5.61, 3.52, 7.59], [3.43, 8.69, 1.8], [10.57, 0.22, 6.87], [8.31, 3.0, 5.7], [4.72, 7.95, 5.18], [10.33, 6.3, 9.87]], "O": [[1.31, 1.59, 1.36], [0.21, 3.19, 9.37], [6.23, 7.13, 4.07], [6.67, 2.07, 6.6], [3.39, 9.04, 8.34], [4.62, 9.96, 4.79], [0.36, 9.38, 8.16], [6.48, 4.76, 5.89], [7.65, 9.94, 10.08], [5.94, 8.18, 9.66], [8.99, 7.54, 0.21], [9.54, 0.95, 2.81], [1.82, 4.15, 6.81], [3.37, 6.64, 1.51], [6.77, 1.18, 1.62], [0.27, 6.37, 7.9], [7.53, 3.17, 3.81], [10.69, 10.24, 0.2], [5.56, 9.22, 1.82], [8.85, 6.82, 5.81], [0.99, 1.87, 6.97], [1.11, 10.44, 5.01], [2.31, 0.79, 9.21], [3.46, 0.0, 2.37], [9.43, 1.24, 5.49], [8.71, 9.59, 7.06], [4.95, 4.41, 0.1], [6.09, 7.71, 6.97], [4.2, 2.23, 1.57], [8.76, 4.91, 10.12], [2.82, 9.66, 0.09], [1.06, 9.48, 2.39], [8.44, 9.03, 2.18], [3.65, 6.75, 6.59], [0.97, 5.28, 0.28], [2.94, 7.79, 3.83], [4.38, 4.81, 3.76], [1.88, 2.41, 4.16], [9.11, 2.14, 0.24], [6.51, 6.58, 1.17], [3.08, 6.42, 9.36], [4.9, 1.79, 4.16], [3.95, 1.34, 7.11], [3.83, 3.84, 8.36], [5.79, 10.36, 7.64], [0.07, 7.15, 2.89], [6.12, 5.6, 8.61], [1.52, 5.49, 4.45], [8.5, 5.78, 3.27], [2.4, 4.28, 2.12], [4.76, 0.94, 10.13], [2.52, 3.17, 10.41], [7.03, 3.8, 1.33], [9.17, 1.25, 8.41], [9.64, 9.15, 4.55], [6.97, 0.02, 4.36], [0.87, 7.84, 10.53], [8.44, 7.31, 8.39], [8.58, 4.21, 7.42], [10.17, 3.93, 5.03], [6.85, 3.05, 9.43], [10.16, 3.73, 2.15], [0.87, 7.74, 5.93]], "Sn": [[4.56, 7.28, 8.42], [5.75, 2.45, 0.31], [7.16, 9.06, 8.24], [3.07, 5.15, 0.13], [2.98, 0.89, 0.46], [9.96, 7.96, 7.11], [5.44, 0.69, 5.89], [8.39, 2.5, 2.16], [5.45, 0.17, 2.94], [10.39, 5.23, 3.51], [0.97, 8.61, 4.19], [6.81, 5.22, 10.56], [10.37, 8.55, 1.26], [7.1, 8.42, 0.73], [8.95, 3.18, 9.08], [2.24, 2.67, 8.35], [0.68, 3.34, 0.6], [7.49, 6.01, 7.07], [9.23, 0.34, 10.15], [3.56, 3.03, 3.28], [1.78, 6.06, 6.55]]}}, "density": {"method": "The volume that VASP's r²SCAN+rVV10 gave after the learned potential's quench.", "known_error": "It was 4% from the measured density (root mean square) in 45 oxide glasses and dense films.", "g_per_cm3": 6.51}, "thermal_conductivity": {"method": "Calculated by the harmonic theory of Allen and Feldman, in r²SCAN+rVV10 without spin, by our plane-wave PAW DFT code. That relaxed the cell's atoms again at its volume, to 0.003 eV/Å, and found its force constants by perturbation theory, at 500 eV and Γ. They were interpolated to 4×4×4 wavevectors, with the long-ranged forces of the Born charges. A mode's diffusivity sums its couplings to the others by the heat flux, and we gave that sum's delta function a Gaussian's standard deviation of 1.1 meV, which is four spacings of the lower half of the modes. The modes have Bose–Einstein statistics, and the structure is frozen at every temperature. Anharmonicity, the long free paths of sound waves, any electrons' heat and a film's interfaces are left out.", "known_error": "It usually reads low, and it failed its check on films. For about 55 bulk oxide glasses at room temperature, it gave a median 0.8 of the measured value, and 0.65 to 1.1 for eight in ten. About a quarter of those were measured as diffusivities, which we multiplied by our own heat capacities. For 19 oxide and nitride films the median was 0.8 too, but that range was 0.5 to 1.6, and it predicted the changes between one laboratory's films no better than assuming none. In–Zn and In–Ga–Zn oxides read 0.45 to 0.75, and no oxide of Hf or Zr could be checked. Other temperatures are nearly unchecked, and the cold values can be much lower still, as Si₃N₄'s was at 100 K.", "at_300_k_w_per_m_k": 0.785, "along_x_y_and_z_at_300_k_w_per_m_k": [0.765, 0.798, 0.792], "by_temperature_w_per_m_k": {"100 K": 0.435, "150 K": 0.573, "200 K": 0.67, "250 K": 0.737, "300 K": 0.785, "400 K": 0.843, "500 K": 0.875, "600 K": 0.895}}, "dielectric_response": {"method": "Perturbation theory in r²SCAN+rVV10 by our DFT code, on a shifted 2×2×2 mesh, with the ions' part from the harmonic modes at Γ. One soft mode can dominate that part in a cell.", "known_error": "These weren't themselves checked against measurements. In 356 oxide cells both constants were a median 2% above those of a method in VASP, whose static constant erred by about 25% against measured oxides. That one was 1.6 to 1.8 times too high for five of nine films with much La or Zr, and only 0.4 to 0.6 of the four highest measured constants, those of Nb₂O₅, SrTa₂O₆, LaLuO₃ and a bismuth borate.", "electronic_dielectric_constant": 4.26, "static_dielectric_constant": 17.1, "mean_born_charges_e": {"Ga": 3.08, "In": 3.38, "O": -2.08, "Sn": 4.06}}, "run_times": ["r²SCAN+rVV10 relaxation, perturbation theory with a field and Allen–Feldman sums in our DFT code (98 atoms): 562 s on 16 vCPUs (AMD EPYC)."]}